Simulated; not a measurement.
{"material": "amorphous Si₉₀B₁₀ oxide", "nominal_atomic_percent": {"B": 3.39, "O": 66.1, "Si": 30.51}, "how_its_cells_were_made": "The learned potential PET-MAD-S 1.6 cooled 6 melts of about 100 atoms (starting temperature 4300 to 4500 K) at 120 K/ps, with its pressure corrected to DFT's, to 45% of their starting temperature, and then to 300 K in a few ps. VASP, in r²SCAN+rVV10 without spin, then relaxed each glass's atoms and volume at 0 K. Springs kept the hot anions from pairing. So fast a quench leaves more disorder than a real glass has, and the composition may really crystallise or unmix.", "cell": "Number 6 of 6. One cell's values scatter about the glass's.", "atoms_in_the_cell": {"B": 2, "O": 65, "Si": 31}, "structure": {"method": "A learned potential's quench, last relaxed in r²SCAN+rVV10 by our DFT code.", "cubic_cell_side_angstrom": 11.293, "positions_angstrom": {"B": [[6.65, 9.78, 6.7], [6.72, 3.42, 1.14]], "O": [[6.27, 3.91, 8.59], [9.6, 5.01, 1.63], [5.88, 2.41, 6.55], [9.47, 6.58, 10.8], [4.68, 0.76, 4.96], [3.84, 7.59, 10.88], [7.57, 2.41, 1.4], [8.9, 5.48, 8.51], [10.75, 9.77, 0.22], [2.63, 9.62, 9.72], [1.15, 3.22, 5.79], [9.66, 10.66, 4.53], [6.07, 11.03, 6.93], [8.08, 7.3, 1.47], [4.79, 11.07, 9.35], [10.77, 8.2, 4.77], [6.43, 9.26, 1.28], [8.17, 0.05, 1.88], [11.12, 10.07, 6.64], [2.55, 0.51, 8.32], [3.27, 4.9, 1.99], [0.62, 5.75, 4.78], [1.67, 5.09, 7.41], [2.36, 7.21, 8.77], [9.13, 0.54, 10.92], [10.06, 2.33, 1.29], [4.89, 2.36, 10.25], [6.12, 0.39, 0.29], [11.26, 0.82, 8.37], [3.54, 0.41, 0.24], [6.78, 3.95, 11.17], [9.17, 0.46, 6.93], [9.62, 6.04, 5.98], [3.59, 9.56, 7.29], [10.06, 4.04, 10.52], [0.73, 4.23, 0.95], [5.75, 11.04, 2.91], [5.08, 5.74, 3.83], [1.43, 3.68, 3.34], [3.08, 4.84, 5.07], [2.65, 2.55, 1.25], [1.28, 1.3, 10.59], [5.8, 3.85, 2.08], [4.01, 7.17, 5.92], [4.73, 5.17, 10.26], [9.81, 10.11, 9.0], [8.29, 9.23, 10.84], [10.5, 3.9, 7.32], [1.36, 9.12, 2.0], [4.67, 9.43, 4.84], [0.11, 5.93, 9.25], [1.27, 0.4, 1.77], [5.3, 6.32, 1.32], [7.4, 0.84, 5.02], [10.71, 7.46, 1.63], [5.42, 5.0, 6.34], [7.91, 4.1, 6.53], [1.21, 7.86, 11.04], [0.89, 10.42, 4.21], [5.97, 8.63, 6.97], [1.43, 2.86, 8.5], [6.43, 7.37, 10.63], [3.2, 10.71, 3.12], [0.42, 7.29, 6.97], [7.85, 9.7, 6.07]], "Si": [[11.0, 6.82, 5.6], [1.34, 1.33, 8.98], [4.4, 5.71, 5.3], [10.44, 3.85, 0.81], [10.34, 10.98, 7.74], [7.32, 8.25, 0.38], [9.5, 10.26, 10.59], [8.52, 11.12, 5.58], [4.85, 0.76, 10.66], [9.95, 5.47, 9.74], [2.51, 8.07, 10.13], [6.0, 0.98, 5.86], [3.45, 10.49, 8.62], [0.82, 3.71, 7.29], [2.16, 1.14, 0.64], [8.76, 1.34, 1.03], [9.23, 4.87, 7.04], [6.37, 3.88, 6.99], [1.65, 10.49, 2.8], [4.56, 10.78, 3.95], [5.62, 3.82, 10.04], [2.02, 3.88, 1.87], [9.47, 6.55, 1.13], [10.95, 9.8, 5.04], [5.07, 6.58, 11.04], [0.33, 8.57, 0.89], [6.63, 10.83, 1.6], [1.57, 4.41, 4.76], [4.85, 5.16, 2.33], [4.5, 8.68, 6.27], [1.14, 6.42, 8.12]]}}, "density": {"method": "The volume that VASP's r²SCAN+rVV10 gave after the learned potential's quench.", "known_error": "It was 4% from the measured density (root mean square) in 45 oxide glasses and dense films.", "g_per_cm3": 2.23}, "thermal_conductivity": {"method": "Calculated by the harmonic theory of Allen and Feldman, in r²SCAN+rVV10 without spin, by our plane-wave PAW DFT code. That relaxed the cell's atoms again at its volume, to 0.003 eV/Å, and found its force constants by perturbation theory, at 500 eV and Γ. They were interpolated to 4×4×4 wavevectors, with the long-ranged forces of the Born charges. A mode's diffusivity sums its couplings to the others by the heat flux, and we gave that sum's delta function a Gaussian's standard deviation of 1.6 meV, which is four spacings of the lower half of the modes. The modes have Bose–Einstein statistics, and the structure is frozen at every temperature. Anharmonicity, the long free paths of sound waves, any electrons' heat and a film's interfaces are left out.", "known_error": "It usually reads low, and it failed its check on films. For about 55 bulk oxide glasses at room temperature, it gave a median 0.8 of the measured value, and 0.65 to 1.1 for eight in ten. About a quarter of those were measured as diffusivities, which we multiplied by our own heat capacities. For 19 oxide and nitride films the median was 0.8 too, but that range was 0.5 to 1.6, and it predicted the changes between one laboratory's films no better than assuming none. In–Zn and In–Ga–Zn oxides read 0.45 to 0.75, and no oxide of Hf or Zr could be checked. Other temperatures are nearly unchecked, and the cold values can be much lower still, as Si₃N₄'s was at 100 K.", "at_300_k_w_per_m_k": 0.955, "along_x_y_and_z_at_300_k_w_per_m_k": [0.906, 0.981, 0.977], "by_temperature_w_per_m_k": {"100 K": 0.469, "150 K": 0.655, "200 K": 0.786, "250 K": 0.882, "300 K": 0.955, "400 K": 1.05, "500 K": 1.12, "600 K": 1.16}}, "dielectric_response": {"method": "Perturbation theory in r²SCAN+rVV10 by our DFT code, on a shifted 2×2×2 mesh, with the ions' part from the harmonic modes at Γ. One soft mode can dominate that part in a cell.", "known_error": "These weren't themselves checked against measurements. In 356 oxide cells both constants were a median 2% above those of a method in VASP, whose static constant erred by about 25% against measured oxides. That one was 1.6 to 1.8 times too high for five of nine films with much La or Zr, and only 0.4 to 0.6 of the four highest measured constants, those of Nb₂O₅, SrTa₂O₆, LaLuO₃ and a bismuth borate.", "electronic_dielectric_constant": 2.15, "static_dielectric_constant": 3.8, "mean_born_charges_e": {"B": 2.09, "O": -1.6, "Si": 3.22}}, "run_times": ["r²SCAN+rVV10 relaxation, perturbation theory with a field and Allen–Feldman sums in our DFT code (98 atoms): 413 s on 16 vCPUs (AMD EPYC)."]}